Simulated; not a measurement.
{"property": "how strain changes a point defect's energies", "host": "rock-salt TiN", "formula": "TiN", "defect": "a vacancy of Ti", "symbol": "v_Ti", "method": "Plane-wave PAW DFT, in a supercell of 128 sites with 6×6×6 k-points, Methfessel–Paxton smearing of 0.2 eV and the defect's own symmetry, at 0 K and without vibrations, dispersion or spin–orbit coupling. It started on that site and was rattled and relaxed, and no other site was searched. PBEsol relaxed the atoms to 0.005 eV/Å without strain, and to 0.01 at each strain of the series. r²SCAN and RPBE each moved the atoms again, without strain. Each method has its own lattice and elastic constants, and its cutoff's middle is 510 eV in PBEsol, 570 eV in r²SCAN and 510 eV in RPBE. Each relaxed cell was searched for lower electronic states of that symmetry. A strained one starts from the unstrained structure and magnetic order, so another form may come lower under strain. Dipoles come from the stress less the perfect supercell's, averaged over the defect's own symmetry.", "known_error": "On about 4×4×4 k-points the main method (PBEsol, or RPBE in Fe, Co and Ni) missed 63 measured volumes of solutes and vacancies in elemental metals by just over 25% of their mean size on average, with every clear sign right, which narrowly fails a mark that was set beforehand. It was worst in iron and for both vacancies that were checked, whose contractions came out about twice the measured ones. No compound was checked. The series' departures from straight lines depend on the k-mesh, and are unsure.", "definitions": "Strain and stress are positive in tension. The conventional cell's a lies along x and its b in the plane of x and y, and tensors are listed as xx, yy, zz, yz, xz and xy. The elastic dipole is minus the formation energy's slope in the strain, with the atoms' chemical potentials fixed. The relaxation volume is that energy's slope in the pressure, where 1 Å³ is 6.24 meV/GPa. It's the crystal's change of volume at a fixed number of sites. An atom's listed neighbours are only its nearest, and may leave out bonds that are over about a tenth longer. So these volumes and the series leave out the new site that a vacancy's atom may take elsewhere, which its formation volume and enthalpy would include. Under biaxial strain the crystal is a film on the named plane with a free face, and under uniaxial stress a bar along the named direction with free sides, both by linear elasticity.", "notes": [], "host_crystal": {"space_group": "Fm-3m", "a_b_c_Å": {"PBEsol": [4.204, 4.204, 4.204], "r²SCAN": [4.232, 4.232, 4.232], "RPBE": [4.274, 4.274, 4.274]}, "volume_per_atom_Å3": {"PBEsol": 9.29, "r²SCAN": 9.47, "RPBE": 9.76}, "bulk_modulus_GPa": {"PBEsol": 301, "r²SCAN": 296, "RPBE": 262}, "elastic_constants_in_PBEsol_GPa": {"C11": 644, "C12": 129, "C44": 173}}, "structure_in_PBEsol": {"point_group_within_0.04_Å": "m-3m", "in_words": "A site of Ti, which in the perfect crystal has 6 neighbours at a mean 2.10 Å, is empty, with 6 N at 2.15 Å from its middle.", "nearest_atoms_Å": ["N 2.15 0.00 0.00", "N 0.00 -2.15 0.00", "N 0.00 0.00 2.15", "N 0.00 2.15 0.00", "N 0.00 0.00 -2.15", "N -2.15 0.00 0.00"]}, "elastic_dipole_eV": {"PBEsol": [-5.8, -5.8, -5.8, 0.0, 0.0, 0.0], "r²SCAN": [-5.8, -5.8, -5.8, 0.0, 0.0, 0.0], "RPBE": [-5.3, -5.3, -5.3, 0.0, 0.0, 0.0]}, "relaxation_volume_Å3": {"PBEsol": -3.1, "r²SCAN": -3.1, "RPBE": -3.2}, "slopes_of_the_formation_energy": {"meV_per_%_of_biaxial_strain": {"(0 0 1)": {"PBEsol": 93, "r²SCAN": 91, "RPBE": 81}}, "meV_per_%_of_strain_under_uniaxial_stress": {"[1 0 0]": {"PBEsol": 39, "r²SCAN": 37, "RPBE": 33}}}, "agreement_of_the_methods": "Each of the defect's volumes and slopes has 3 methods. Of the 3 that aren't close to zero, they agree on every sign, and their range is a median 12% of the largest size.", "series_in_PBEsol": {"hydrostatic_pressure": {"volume_change_%": [-1.5, 0.0, 1.5], "pressure_GPa": [4.67, 0.0, -4.36], "defect": {"change_in_formation_energy_meV": [-92, 0, 81], "mean_distance_from_an_empty_site_of_Ti_to_its_neighbours_Å": [2.135, 2.152, 2.169]}}, "biaxial_strain_on_(0 0 1)": {"strain_%": [-2.0, -1.0, 0.0, 1.0, 2.0], "stress_GPa": [-16.43, -7.69, 0.0, 6.76, 12.67], "volume_change_per_unit_strain": 1.6, "defect": {"change_in_formation_energy_meV": [-249, -107, 0, 80, 131], "mean_distance_from_an_empty_site_of_Ti_to_its_neighbours_Å": [2.116, 2.134, 2.152, 2.17, 2.188]}}, "uniaxial_stress_along_[1 0 0]": {"strain_%": [-1.0, 0.0, 1.0], "stress_GPa": [-6.35, 0.0, 5.67], "volume_change_per_unit_strain": 0.67, "defect": {"change_in_formation_energy_meV": [-44, 0, 32], "mean_distance_from_an_empty_site_of_Ti_to_its_neighbours_Å": [2.144, 2.152, 2.159]}}}, "run_times": ["PBEsol relaxation, in the DFT code (127 atoms): 25 s on 32 vCPUs (AMD EPYC).", "PBEsol relaxation and search for lower states of the perfect supercell, in the DFT code (128 atoms): 64 s on 32 vCPUs (AMD EPYC).", "PBEsol relaxation and search for lower states, in the DFT code (127 atoms): 187 s on 32 vCPUs (AMD EPYC).", "PBEsol relaxations and searches for lower states under strain of the perfect supercell, in the DFT code, 3 runs (128 atoms): 137 to 483 s each on 32 vCPUs (AMD EPYC).", "PBEsol relaxations and searches for lower states under strain, in the DFT code, 3 runs (127 atoms): 312 to 1,325 s each on 32 vCPUs (AMD EPYC, Intel Xeon).", "r²SCAN relaxation and search for lower states of the perfect supercell, in the DFT code (128 atoms): 95 s on 32 vCPUs (AMD EPYC).", "r²SCAN relaxation and search for lower states, in the DFT code (127 atoms): 210 s on 32 vCPUs (AMD EPYC).", "RPBE relaxation and search for lower states of the perfect supercell, in the DFT code (128 atoms): 60 s on 32 vCPUs (AMD EPYC).", "RPBE relaxation and search for lower states, in the DFT code (127 atoms): 160 s on 32 vCPUs (AMD EPYC)."]}